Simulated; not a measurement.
{"formula": "Ca2ZnGe2O7", "space_group": "P-42_1m", "property": "band gap under pressure", "method": {"name": "r²SCAN, from cells of slightly less and more volume with the shape and atoms relaxed, at 0 K", "program": "dft", "known_error": "In our tests of r²SCAN on nine mostly stiff crystals without moments, the gap's dE/d ln V was on average 1.0 eV from the measured one and its dE/dP 7 meV per GPa, though a soft crystal's error per GPa can be many times that."}, "notes": ["The remaining notes are on the crystal's structure and ground state.", "The gap in r²SCAN is typically 20 to 30% too narrow, by our tests."], "caution": "Some of these results are doubtful; see the notes after them.", "structure": {"cell": {"a": 7.959, "c": 5.155}, "sites": [["Ca", "4e", 0.1661, 0.6661, 0.4917], ["Zn", "2a", 0, 0, 0], ["Ge", "4e", 0.3549, 0.8549, 0.0568], ["O", "2c", 0, 0.5, 0.7985], ["O", "4e", 0.3604, 0.8604, 0.7234], ["O", "8f", 0.0864, 0.1732, 0.7747]], "relaxed_in": "r²SCAN", "starting_structure": "a measured one from the Crystallography Open Database"}, "values": {"gap_slope_with_pressure_meV_per_GPa": 4.2, "gap_slope_with_log_volume_eV": -0.37, "least_direct_gap_slope_with_log_volume_eV": -0.37, "hydrostatic_bulk_modulus_GPa": 88.8}, "ground_state": {"method": "r²SCAN", "program": "dft", "energy_above_hull_meV_per_atom": 29, "band_gap_eV": 3.69, "magnetic_order": "none"}, "notes_on_the_results": {"notes": ["With 2% less and more volume (steps of 0.02 in ln V), and the shape and atoms relaxed, the pressure changes by +1.85 and −1.70 GPa, which is a bulk modulus of 88.8 GPa. Each 1% of volume changes a by 0.33% and c by 0.34%.", "The r²SCAN gap changes by +6 meV when squeezed and by −9 meV when stretched, so dE/d ln V is −0.37 eV and dE/dP is 4.2 meV per GPa.", "The gap stays direct, so the least direct gap has nearly the same slope.", "A slope of under 1 eV in the volume is within the method's error, so even its sign is unsure."]}, "run_times": {"this_property": ["r²SCAN relaxation in a fixed cell, 5 runs (24 atoms, 175 k-points): from 16 s (2 steps) to 36 s (5 steps) on 16 vCPUs (AMD EPYC), summing to 1.9 min.", "r²SCAN single point with band energies, 3 runs (24 atoms, 24 k-points, bands at 30 k-points): 12 to 14 s each on 16 vCPUs (AMD EPYC), summing to 39 s.", "Together these used 42 vCPU-minutes."]}}